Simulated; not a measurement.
{"formula": "Sb2Te2S", "space_group": "R-3m", "property": "point defect", "of": {"defect": "F on S's site"}, "method": {"name": "HSE06 supercell at one k-point, with the atoms held where r²SCAN+rVV10 left them after a search in PBEsol, and corrected for its size", "program": "VASP 6.6.1, with our DFT code for the band gap and the permittivities, and pydefect 0.10.1 for the correction", "known_error": "Twenty donors' levels were 0.13 eV from measured ones on average, but the eight deeper than 0.1 eV were 0.3 off and the worst 1.2."}, "notes": ["Charges from +1 to −1 were calculated, in a supercell of 50 atoms whose images lie 11.0 Å apart. There, at one mean-value k-point, away from Γ, VASP relaxed nine defect structures with PBEsol, and then, with r²SCAN+rVV10, the best at each charge that the defect held. A relaxation stops, often at its first step in the second functional, once it is predicted to gain under 4 meV more in the first or 8 meV in the second, and that gain is counted. One that runs out of steps may have up to 50 meV left. The size correction (after Kumagai and Oba) uses a static permittivity of 17 to 156 by axis, from our DFT code's perturbation theory with r²SCAN. That functional gives this crystal a direct gap of only 0.30 eV, so the permittivity is a rough one, from a coarse k-mesh that avoids the points of high symmetry.", "Only the nearest neighbours are listed, so longer bonds may be left out.", "A shallow level's depth isn't the hybrid's own, since the model takes its mass and permittivity from the study in r²SCAN.", "The remaining notes are on the crystal's structure and ground state.", "Without spin–orbit coupling, a narrow gap in r²SCAN+rVV10 of a compound of Sb, Te, Hg or Tl can be too wide as well as too narrow.", "With spin–orbit coupling a gap in r²SCAN+rVV10 is usually too narrow, so it needn't be nearer the real one than the gap without."], "caution": "Some of these results are doubtful; see the notes after them.", "values": {"host_band_gap_eV": 0.46, "stable_charges": [1, 0], "transition_levels": [{"charges": "+1/0", "above_valence_band_eV": 0.46, "below_conduction_band_eV": 0.0, "kind": "shallow donor"}]}, "structure": {"cell": {"a": 4.156, "c": 30.055}, "sites": [["Sb", "6c", 0, 0, 0.3887], ["Te", "6c", 0, 0, 0.2199], ["S", "3a", 0, 0, 0]], "relaxed_in": "r²SCAN+rVV10", "starting_structure": "a calculated one from the Alexandria database"}, "ground_state": {"method": "r²SCAN+rVV10", "program": "our DFT code", "energy_above_hull_meV_per_atom": 2, "magnetic_order": "none"}, "notes_on_the_results": {"notes": ["VASP then ran HSE06 on three of the defect's structures and on the perfect cell, with the atoms held. Those are the states that were stable in r²SCAN or might become so, and the hybrid hasn't tested any other charge. The valence-band top is the perfect cell's highest level, moved by r²SCAN's step from its k-point to the true top, and the gap of 0.5 eV is HSE06's by our DFT code. Spin–orbit coupling is left out, and may narrow that gap by up to a few tenths of an eV.", "As the Fermi level rises through the gap, the defect's charge goes from +1 to 0. (+1/0) is shallow: no deeper state of its electron was found, and a hydrogen-like model with a calculated band mass of 0.14 free-electron masses binds it by under 0.01 eV. No negative state was found to be stable in the gap (though the crossing (+1/−1) lies only 0.13 eV inside the conduction band).", "Counting from the valence-band top, the study from r²SCAN+rVV10's energies, in the same gap, has (+1/0) shallow, under 0.01 eV from the conduction-band bottom by a hydrogen-like model.", "At a charge of +1, it has 6 Sb at 2.74 to 2.98 Å, where S had 6 Sb at 2.92 Å.", "In HSE06 some of the charge is in a band at a charge of 0, so that state is left out.", "At a charge of −1 the extra electrons spread widely from each of the search's usual starting structures that settled in PBEsol, whose conduction band lies too low. So four distorted starting structures were relaxed again at a k-point where that band lies 0.49 eV higher. The lowest structure that kept those electrons localised was relaxed in r²SCAN+rVV10 at the usual k-point, and kept them there too.", "These further numbers aren't settled. A state at a charge of 0 isn't counted, since some of the charge is in a band. If it is counted, then by HSE06's own states, at +1, 0 and −1, (+1/0) lies 0.27 eV inside the conduction band. The energy of so spread an electron depends on the cell. At its one k-point, the perfect crystal's lowest empty level lies 0.45 eV above the conduction-band bottom, and the electron gains up to 0.09 eV by exchange with itself."]}, "run_times": {"this_property": ["Our DFT code, r²SCAN single point, 2 runs (5 atoms): 6 s (100 k-points) and 8 s (338 k-points) on 4 vCPUs (AMD EPYC).", "Our DFT code, r²SCAN single point with band energies, 4 runs (5 atoms): from 4 s (121 k-points, bands at 4 k-points) to 7 s (169 k-points, bands at 88 k-points) on 4 vCPUs (AMD EPYC), summing to 23 s.", "Our DFT code, HSE06 single point with band energies (5 atoms, 100 k-points, bands at 4 k-points): 38 s on 16 vCPUs (AMD EPYC).", "Our DFT code, r²SCAN DFPT permittivity and Born charges with their ground state (5 atoms, 64 k-points): 3.6 min on 4 vCPUs (AMD EPYC).", "Our DFT code, r²SCAN DFPT Γ-point phonons with their ground state (5 atoms, 64 k-points): 7.0 min on 4 vCPUs (AMD EPYC).", "pydefect, finite-size charge corrections, 11 runs: 2 to 3 s each on 4 vCPUs (AMD EPYC), summing to 28 s.", "Its runs, timed or not, include those on the perfect crystal, and the semilocal search for the defect's structures."]}}